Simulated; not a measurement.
{"formula": "CaMnO2", "space_group": "R-3m", "property": "electric field gradients and quadrupole couplings", "method": {"name": "r²SCAN+U (U = 1.7 eV on Mn)", "program": "dft", "known_error": "In our tests on 74 crystals, none a known magnet or with a U, 83 quadrupole couplings lay typically 10% from the measured ones, but small ones can be far off, and in four salts with nearly degenerate d orbitals Fe's Mössbauer splittings were mostly 1.6 to 3 times too large."}, "notes": ["The gradients are for atoms at rest. Vzz is the tensor's principal value of largest size. A coupling is the size of eQVzz/h, for the isotope's tabulated quadrupole moment Q (Stone, IAEA, INDC(NDS)-0833, 2021).", "The gradients are those of the magnetic state, whose order, uneven filling of the orbitals or slight distortion can give a site a gradient or an asymmetry that the structure's symmetry forbids. Where it makes a site's atoms differ, the largest is given. An NQR line leaves out the hyperfine field of that order, which would split it.", "The remaining notes are on the crystal's structure and ground state.", "In our tests on oxides of divalent Mn or Ni, the gap in r²SCAN with a U was mostly too narrow, by up to 1.8 eV.", "r²SCAN+U can choose the wrong magnetic order, or give one to a crystal that really has none."], "caution": "The crystal's structure or ground state is in some doubt; see the notes after the results.", "structure": {"cell": {"a": 3.277, "c": 15.836}, "sites": [["Ca", "3a", 0, 0, 0], ["Mn", "3b", 0, 0, 0.5], ["O", "6c", 0, 0, 0.2457]], "relaxed_in": "r²SCAN+U (U = 1.7 eV on Mn)", "starting_structure": "a calculated one from the Materials Project"}, "values": {"sites": {"Ca": {"Vzz_1e21_V_per_m2": -0.96, "asymmetry": 0.01, "isotope": "43Ca", "quadrupole_coupling_size_MHz": 0.945, "highest_NQR_line_MHz": 0.203}, "Mn": {"Vzz_1e21_V_per_m2": 1.16, "asymmetry": 0.13, "Vzz_axis": "along c", "isotope": "55Mn", "quadrupole_coupling_size_MHz": 9.26, "highest_NQR_line_MHz": 2.77}, "O": {"Vzz_1e21_V_per_m2": -0.54, "asymmetry": 0.08, "isotope": "17O", "quadrupole_coupling_size_MHz": 0.335, "highest_NQR_line_MHz": 0.101}}}, "ground_state": {"method": "r²SCAN+U", "program": "dft", "energy_above_hull_meV_per_atom": 23, "magnetic_order": "antiferromagnetic"}, "notes_on_the_results": {"notes": ["By Löwdin's projections, Mn's d orbitals hold 5.24 electrons, and dxy + dx²−y² − (dxz + dyz)/2 − dz² is 0.00, with z along the axis of Vzz. These counts move charge from anions to cations, so they compare only between sites with like neighbours, and to about 0.03 electron. A positive imbalance makes Vzz more positive, but uneven p orbitals, which aren't counted, often outweigh it.", "The remaining notes are on the crystal's structure and ground state.", "In its magnetic order, a distortion shifts atoms by up to 0.02 Å, which is averaged out in the structure that is given."]}, "run_times": {"this_property": ["r²SCAN+U single point with electric field gradients (16 atoms, 216 k-points, spin-polarised): 18 s on 16 vCPUs (AMD EPYC).", "r²SCAN+U single point (16 atoms, 216 k-points, spin-polarised): 19 s on 16 vCPUs (AMD EPYC).", "Together these used 9.9 vCPU-minutes."]}}